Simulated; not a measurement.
{"subject": "4H-SiC with As on 2.78% of the C sites (1.3×10²¹ cm⁻³)", "series": ["Dopants on 2.78% of the C sites of 4H-SiC (1.3×10²¹ cm⁻³)", "As on C in 4H-SiC"], "host": {"name": "4H-SiC", "space_group": "P6_3mc", "conventional_vectors_ang": {"a": [1.539, -2.665, 0.0], "b": [-3.078, 0.0, 0.0], "c": [0.0, 0.0, -10.077]}, "about": "Its lattice was relaxed beforehand in our DFT code, with r²SCAN.", "conduction_edge_at": "M", "valence_edge_at": "Γ"}, "cell": {"about": "One neutral dopant in a periodic cell with the undoped lattice, so the dopants form an ordered array, all of them substitutional, with no pairs, clusters or compensating defects. It doesn't show whether so much can be dissolved, or how much of it would be active in a real sample. In particular, one neutral dopant can't form a negative DX centre by taking another's electron.", "formula": "Si36C35As", "nearest_dopants_apart_ang": 9.2, "vectors_ang": [[9.233, 0.0, 0.0], [-4.617, 7.996, 0.0], [0.0, 0.0, 10.077]]}, "structure": {"method": "r²SCAN in VASP 6.6.1 (our patched build), on a k-mesh of 3×3×3, through Γ, with our own optimiser. PBEsol first relaxed 12 starts with no symmetry in a cell of 72 atoms: the dopant on each of the 2 distinct sites, and on the best one or two, with its neighbours moved out or in, with a bond broken in either of two ways, and shaken. r²SCAN then relaxed the lowest few there, each with the symmetry that it nearly had, and the best once more with no symmetry and a bond stretched. A form with less symmetry is taken only if it's lower by about 0.03 eV. In r²SCAN, a dopant whose valence differs from the replaced atom's began with a moment, and unless one is given lost it, or was lower without it. A hybrid's own relaxation, which wasn't run, might trap a carrier that this leaves free.", "site": "C 2b, beside 4 Si (hexagonal)", "point_group": "3m", "keeps_the_site's_symmetry": true, "dopant's_move_ang": 0.0, "bonds_ang": ["Si 2.183", "Si 2.183", "Si 2.183", "Si 2.202"], "the_replaced_atom's_bonds_ang": ["Si 1.883", "Si 1.883", "Si 1.883", "Si 1.895"], "atoms_near_the_dopant_ang": ["As 0.000 0.000 0.000", "Si 1.778 1.027 0.741", "Si -1.778 1.027 0.741", "Si 0.000 -2.053 0.741", "Si 0.000 0.000 -2.202", "C -1.556 2.701 0.001", "C 1.561 -2.699 0.001", "C 3.118 -0.003 0.001", "C 1.556 2.701 0.001", "C -3.118 -0.003 0.001", "C -1.561 -2.699 0.001", "C 1.568 0.905 2.575", "C -1.568 0.905 2.575", "C 0.000 -1.810 2.575", "C 0.000 -1.813 -2.583", "C 1.570 0.906 -2.583", "C -1.570 0.906 -2.583", "Si 0.000 3.561 0.636", "Si 3.084 -1.780 0.636", "Si -3.084 -1.780 0.636", "Si -1.543 2.668 -1.900", "Si 1.539 -2.670 -1.900", "Si 3.082 0.003 -1.900", "Si 1.543 2.668 -1.900", "Si -3.082 0.003 -1.900", "Si -1.539 -2.670 -1.900", "Si 1.550 -0.895 3.152", "Si 0.000 1.790 3.152", "Si -1.550 -0.895 3.152"], "other_forms": [{"energy_over_it_eV": 0.03, "site": "C 2a, beside 4 Si (quasi-cubic)", "point_group": "3m", "keeps_the_site's_symmetry": true, "dopant's_move_ang": 0.03, "bonds_ang": ["Si 2.186", "Si 2.186", "Si 2.186", "Si 2.197"]}], "notes": ["Another site or form lies close, and the other methods might prefer it."]}, "lattice_strain": {"method": "r²SCAN in VASP 6.6.1 (our patched build): the doped cell's stress, less the undoped cell's and corrected for the plane waves' cutoff and the forces left on its atoms, over the host's stiffness. This is the strain that would free the cell, to first order, averaged over the dopant's orientations. It includes the free carriers' own effect. The bands below are at the undoped lattice, and the gap's further change is the undoped host's under this strain, in r²SCAN.", "known_error": "Against measured lattices, for 17 dopants in Si, Ge, diamond, GaAs, GaSb and two oxides, the median error in the strain over the dopants' density was 0.25 Å³, or 9%, with every sign right, which passed our check. In those oxides, Nb's in SrTiO₃ was 1% too large, and Sn's in In₂O₃ 37% too small. It has no layered host.", "mean_linear_strain_percent": 0.704, "by_axis_percent": {"across c": 0.69, "along c": 0.731}, "linear_strain_over_the_dopants'_density_ang3": 5.24, "gap's_further_change_eV": -0.012}, "bands": {"method": "Each method is a self-consistent run in VASP 6.6.1 (our patched build) on the structure above, with a Gaussian smearing of 0.08 eV and no spin–orbit coupling. Our own script unfolds its orbitals by projecting them on the host's Bloch states. A doped cell's band edge is where most of the weight of the host's edge state has gone, so the dopant's own states may lie in the gap beyond it. Where the dopant splits degenerate states, an edge or valley is the mean of those that fold onto one k-point of the cell. Changes are from the same cell with no dopant, and an edge's own shift is against the mean potential at the cores of the host's atoms beyond the dopant's neighbours. A share on an atom is that of the weight within all the atoms' spheres. Carriers count as free where over half of their orbital (or 35%, if that gives a whole number of them) lies on the host's few states nearest the edge, or nearly all on its nearest dozen, and the edge itself holds some. Two filled orbitals that share one such state evenly count as one. The plane waves reach 430 eV, with the PAW files As_GW, C_GW and Si_GW. The undoped host's Fermi surface for that many carriers comes from fine k-meshes of its primitive cell, in the same method, at 0 K, and gives the rigid bands' values. The unfolded band's shift and slope at 4 pairs of k-points then give the values with the dopant, and those with the same carriers in a uniform background in its place. Those points lie away from the array's Bragg planes, on HSE06's surface for the nearest of 0.5, 1, 2 or 3 carriers in the cell. An ordered array also slows an orbital just by mixing in the host's states that it folds nearby, as a random alloy wouldn't. So the slope is divided by that which the same mixture of up to 14 of the nearest would have in the rigid bands. The Fermi level and the edges keep the array's repulsion between those states, except among nearly level ones, whose mean is taken. The optical mass is ne²/ε₀ωp², with ωp unscreened, so a measured plasma edge lies lower by about √ε∞. It has no enhancement by phonons. None of these functionals has the carriers' dynamical screening, which narrows a real doped crystal's gap, and only the hybrid has part of their exchange. The array folds host states near the conduction edge onto each other, and the dopant's self-consistent potential mixes them. The scattering potential is the root-mean-square matrix element between those that first become nearly level, about 0.40 eV from the edge and 0.79 Å⁻¹ apart, times the cell's volume. Where a second band is nearly level at the same wavevector, the mean includes the element with it too, which may be zero by symmetry. In the Born approximation the rate of scattering between them goes as its square. It isn't a mobility, and says nothing of scattering between other states. It's left out where the dopant mixes them strongly with further levels.", "known_error": "The masses missed our check against measured plasma energies: for 10 pairs of host and dopant, HSE06's median error was 32%, and the meta-GGAs' 19 to 34%. In HSE06, Mo in In₂O₃ got no mass, and counts as a miss. P in Ge was within 1%, Sn in In₂O₃ about 10% too light, C in GaAs 45% too heavy, and Nb in SrTiO₃ 65% too light. Two labs' masses for Al in ZnO themselves differ by a factor of 1.8. The rise of the absorption edge, or of the Fermi level over the valence edge, missed our check: for 10 donors in oxides and GaN, HSE06's was always above the measured one, by a median of 0.24 eV, or 82%, and the meta-GGAs' by 0.23 to 0.29 eV. It had the right order in 39 of the 41 pairs of one lab's samples that differ by over 0.05 eV. The gap's narrowing by carriers missed our check: for Si in β-Ga₂O₃ and Zn in GaAs, HSE06 gave only about 12% of that inferred from measurements, and the meta-GGAs about 5%. In our tests on F in ZnO and Al in Si, a cutoff of 620 eV with finer grids moved the meta-GGAs' change of gap, Fermi level and mass by at most 1%. For Al in 54 atoms of Si, a finer k-mesh moved HSE06's by 3%, 1% and under 1%. The array's shape matters. For 147 dopants in two shapes of cell, scaled to one concentration, r²SCAN's change of gap differed by a median of 0.012 eV (28% of it), and for one in ten by over 0.04 eV, or more than its own size. Between two shapes of cell, for 120 donors and acceptors in r²SCAN, the dopant's effect on the Fermi level differed by a median of 0.006 eV (2% of its depth), and for one in ten by over 0.04 eV (9%). Its effect on the mass differed by under 4% of the mass for nine in ten.", "HSE06, a screened hybrid": {"k_mesh": "2×2×2, shifted off Γ", "spin": "It was run without spin.", "outcome": "Each dopant gives 1 free electron to the host's conduction band, or 1.3×10²¹ cm⁻³.", "undoped_gap_eV": 3.137, "gap_change_eV": -0.284, "conduction_edge": {"shift_eV": -0.17, "weight_kept_percent": 97, "on_the_dopant_percent": 2.5, "split_between": [{"shift_eV": -0.185, "weight_percent": 88}, {"shift_eV": -0.016, "weight_percent": 9}]}, "valence_edge": {"shift_eV": 0.114, "weight_kept_percent": 82, "on_the_dopant_percent": 11.0, "split_between": [{"shift_eV": -0.437, "weight_percent": 14}, {"shift_eV": 0.114, "weight_percent": 82}]}, "free_electrons": {"with_the_dopant": {"fermi_level_above_the_conduction_edge_eV": 0.342, "fermi_level_above_the_valence_edge_eV": 3.195, "optical_mass_in_electron_masses": 0.427, "unscreened_plasma_energy_eV": 2.08}, "undoped_in_a_uniform_background": {"gap_change_eV": -0.046, "fermi_level_above_the_conduction_edge_eV": 0.384, "optical_mass_in_electron_masses": 0.426, "unscreened_plasma_energy_eV": 2.08}, "undoped_with_rigid_bands": {"fermi_level_above_the_conduction_edge_eV": 0.377, "optical_mass_in_electron_masses": 0.432, "optical_mass_by_axis": {"across c": 0.364, "along c": 0.691}, "unscreened_plasma_energy_eV": 2.07, "states_at_the_fermi_level_per_eV_cm3": 7.6e+21}}, "band_at_the_fermi_surface": {"slope_over_the_undoped_band's": 1.01, "at_each_pair_of_k_points": [1.0, 1.02, 1.01, 1.02], "with_only_the_seven_nearest_put_down_to_the_array": 1.0, "with_the_array's_own_slowing": 0.9, "weight_kept_percent": 86, "on_the_dopant_percent": 2.8, "mostly_in_its_shell": "p", "on_the_replaced_atom_when_undoped_percent": 0.7}, "scattering_potential_for_electrons_eV_ang3": 70.0}, "r²SCAN, a meta-GGA": {"k_mesh": "6×6×6, shifted off Γ", "spin": "It was run without spin.", "outcome": "Each dopant gives 1 free electron to the host's conduction band, or 1.3×10²¹ cm⁻³.", "undoped_gap_eV": 2.605, "gap_change_eV": -0.225, "conduction_edge": {"shift_eV": -0.135, "weight_kept_percent": 97, "on_the_dopant_percent": 2.5, "split_between": [{"shift_eV": -0.154, "weight_percent": 87}, {"shift_eV": 0.03, "weight_percent": 10}]}, "valence_edge": {"shift_eV": 0.09, "weight_kept_percent": 85, "on_the_dopant_percent": 10.0, "split_between": [{"shift_eV": -0.432, "weight_percent": 12}, {"shift_eV": 0.09, "weight_percent": 85}]}, "free_electrons": {"with_the_dopant": {"fermi_level_above_the_conduction_edge_eV": 0.335, "fermi_level_above_the_valence_edge_eV": 2.715, "optical_mass_in_electron_masses": 0.445, "unscreened_plasma_energy_eV": 2.04}, "undoped_in_a_uniform_background": {"gap_change_eV": -0.012, "fermi_level_above_the_conduction_edge_eV": 0.379, "optical_mass_in_electron_masses": 0.442, "unscreened_plasma_energy_eV": 2.05}, "undoped_with_rigid_bands": {"fermi_level_above_the_conduction_edge_eV": 0.378, "optical_mass_in_electron_masses": 0.442, "optical_mass_by_axis": {"across c": 0.375, "along c": 0.691}, "unscreened_plasma_energy_eV": 2.05, "states_at_the_fermi_level_per_eV_cm3": 7.7e+21}, "rigid_bands'_change_with_spin_orbit_coupling": {"fermi_level's_depth_eV": 0.0, "optical_mass_percent": 0}}, "band_at_the_fermi_surface": {"slope_over_the_undoped_band's": 0.99, "at_each_pair_of_k_points": [0.95, 1.01, 1.0, 1.0], "with_only_the_seven_nearest_put_down_to_the_array": 0.99, "with_the_array's_own_slowing": 0.89, "weight_kept_percent": 85, "on_the_dopant_percent": 2.7, "mostly_in_its_shell": "p", "on_the_replaced_atom_when_undoped_percent": 0.7}, "scattering_potential_for_electrons_eV_ang3": 70.0}, "TASK, a meta-GGA made for band gaps": {"k_mesh": "6×6×6, shifted off Γ", "spin": "It was run without spin.", "outcome": "Each dopant gives 1 free electron to the host's conduction band, or 1.3×10²¹ cm⁻³.", "undoped_gap_eV": 2.955, "gap_change_eV": -0.27, "conduction_edge": {"shift_eV": -0.17, "weight_kept_percent": 96, "on_the_dopant_percent": 2.6, "split_between": [{"shift_eV": -0.193, "weight_percent": 88}, {"shift_eV": 0.075, "weight_percent": 8}]}, "valence_edge": {"shift_eV": 0.1, "weight_kept_percent": 85, "on_the_dopant_percent": 10.0, "split_between": [{"shift_eV": -0.449, "weight_percent": 12}, {"shift_eV": 0.1, "weight_percent": 85}]}, "free_electrons": {"with_the_dopant": {"fermi_level_above_the_conduction_edge_eV": 0.377, "fermi_level_above_the_valence_edge_eV": 3.062, "optical_mass_in_electron_masses": 0.432, "unscreened_plasma_energy_eV": 2.07}, "undoped_in_a_uniform_background": {"gap_change_eV": -0.035, "fermi_level_above_the_conduction_edge_eV": 0.433, "optical_mass_in_electron_masses": 0.426, "unscreened_plasma_energy_eV": 2.09}, "undoped_with_rigid_bands": {"fermi_level_above_the_conduction_edge_eV": 0.431, "optical_mass_in_electron_masses": 0.427, "optical_mass_by_axis": {"across c": 0.368, "along c": 0.628}, "unscreened_plasma_energy_eV": 2.08, "states_at_the_fermi_level_per_eV_cm3": 7.2e+21}}, "band_at_the_fermi_surface": {"slope_over_the_undoped_band's": 0.99, "at_each_pair_of_k_points": [0.89, 1.03, 0.99, 1.0], "with_only_the_seven_nearest_put_down_to_the_array": 0.98, "with_the_array's_own_slowing": 0.85, "weight_kept_percent": 83, "on_the_dopant_percent": 2.8, "mostly_in_its_shell": "p", "on_the_replaced_atom_when_undoped_percent": 0.7}, "scattering_potential_for_electrons_eV_ang3": 82.0}, "LAK, a meta-GGA made for gaps and bonding": {"k_mesh": "6×6×6, shifted off Γ", "spin": "It was run without spin.", "outcome": "Each dopant gives 1 free electron to the host's conduction band, or 1.3×10²¹ cm⁻³.", "undoped_gap_eV": 3.008, "gap_change_eV": -0.285, "conduction_edge": {"shift_eV": -0.182, "weight_kept_percent": 95, "on_the_dopant_percent": 2.7, "split_between": [{"shift_eV": -0.213, "weight_percent": 81}, {"shift_eV": -0.007, "weight_percent": 14}]}, "valence_edge": {"shift_eV": 0.103, "weight_kept_percent": 84, "on_the_dopant_percent": 10.0, "split_between": [{"shift_eV": -0.434, "weight_percent": 13}, {"shift_eV": 0.103, "weight_percent": 84}]}, "free_electrons": {"with_the_dopant": {"fermi_level_above_the_conduction_edge_eV": 0.311, "fermi_level_above_the_valence_edge_eV": 3.035, "optical_mass_in_electron_masses": 0.459, "unscreened_plasma_energy_eV": 2.01}, "undoped_in_a_uniform_background": {"gap_change_eV": -0.034, "fermi_level_above_the_conduction_edge_eV": 0.372, "optical_mass_in_electron_masses": 0.453, "unscreened_plasma_energy_eV": 2.02}, "undoped_with_rigid_bands": {"fermi_level_above_the_conduction_edge_eV": 0.37, "optical_mass_in_electron_masses": 0.455, "optical_mass_by_axis": {"across c": 0.386, "along c": 0.704}, "unscreened_plasma_energy_eV": 2.02, "states_at_the_fermi_level_per_eV_cm3": 7.9e+21}}, "band_at_the_fermi_surface": {"slope_over_the_undoped_band's": 0.99, "at_each_pair_of_k_points": [0.95, 1.01, 0.99, 1.0], "with_only_the_seven_nearest_put_down_to_the_array": 0.98, "with_the_array's_own_slowing": 0.84, "weight_kept_percent": 79, "on_the_dopant_percent": 2.9, "mostly_in_its_shell": "p", "on_the_replaced_atom_when_undoped_percent": 0.7}, "scattering_potential_for_electrons_eV_ang3": 87.0}, "agreement": "The methods agree on the number of free carriers. At the undoped lattice the gap narrows in HSE06, r²SCAN, TASK and LAK. Against the rigid bands', the optical mass changes by no more than 8% in HSE06, r²SCAN, TASK and LAK."}, "run_times": ["PBEsol relaxation of a doped cell in VASP, 12 runs (72 atoms): 152 to 406 s each on 8 vCPUs (AMD EPYC, Intel Xeon).", "r²SCAN relaxation of a doped cell in VASP, 3 runs (72 atoms): 578 to 2,092 s each on 32 vCPUs (AMD EPYC).", "r²SCAN bands of the doped cell in VASP (72 atoms): 515 s on 32 vCPUs (AMD EPYC).", "r²SCAN stress of the doped cell in VASP (72 atoms): 647 s on 32 vCPUs (AMD EPYC).", "r²SCAN stress of the undoped cell in VASP (72 atoms): 927 s on 32 vCPUs (AMD EPYC).", "r²SCAN bands of the undoped cell in VASP (72 atoms): 363 s on 32 vCPUs (AMD EPYC).", "r²SCAN bands of the undoped cell with carriers in a uniform background in VASP (72 atoms): 500 s on 32 vCPUs (AMD EPYC).", "TASK bands of the doped cell in VASP (72 atoms): 741 s on 32 vCPUs (AMD EPYC).", "TASK bands of the undoped cell in VASP (72 atoms): 345 s on 32 vCPUs (Intel Xeon).", "TASK bands of the undoped cell with carriers in a uniform background in VASP (72 atoms): 587 s on 32 vCPUs (AMD EPYC).", "LAK bands of the doped cell in VASP (72 atoms): 648 s on 32 vCPUs (AMD EPYC).", "LAK bands of the undoped cell in VASP (72 atoms): 442 s on 32 vCPUs (AMD EPYC).", "LAK bands of the undoped cell with carriers in a uniform background in VASP (72 atoms): 535 s on 32 vCPUs (AMD EPYC).", "HSE06 bands of the doped cell in VASP (72 atoms): 1,659 s on 32 vCPUs (Intel Xeon).", "HSE06 bands of the undoped cell in VASP (72 atoms): 2,150 s on 32 vCPUs (AMD EPYC).", "HSE06 bands of the undoped cell with carriers in a uniform background in VASP (72 atoms): 3,187 s on 32 vCPUs (Intel Xeon)."]}